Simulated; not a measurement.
{"formula": "Hf4AlSi4", "space_group": "C2/m", "property": "relaxed structure and formation energy", "method": {"name": "r²SCAN", "program": "dft", "known_error": "On alloys and other crystals with few anions or none in our tests, it missed measured formation enthalpies by 0.05 eV per atom and volumes by 1.5% on average. Its competing phases and elements may have used any of our builds. Put on one zero, their energies agreed within 0.13 meV per atom in nine of ten, but about one magnetic run in fifty ended in another state."}, "notes": ["A learned potential took the relaxation's first steps, and DFT finished it. No distortion of lower symmetry was looked for, except any that an order of spins or orbitals brings, so the crystal may be unstable against one.", "The values with spin–orbit coupling rest on a further run, with no atom moved. All the others leave it out.", "The hull is built from a list of measured and predicted phases of these elements, in the same method. Most of those were relaxed by a learned potential and then loosely by DFT, which in a few left the potential's cell as it was.", "In our tests the cohesive energies of 22 transition metals missed by 0.4 eV per atom on average, and a compound carries its elements' errors in proportion.", "The states at the Fermi level are averaged over about 0.1 eV.", "A label such as Hf1 counts that element's sites, in the structure's order.", "The formation energy is relative to hcp Hf, fcc Al and diamond Si.", "Our list of phases has no other structure of this formula, so none was compared."], "values": {"formation_energy_eV_per_atom": -0.758, "energy_above_hull_meV_per_atom": 5, "cohesive_energy_eV_per_atom": 6.06, "band_gap_eV": 0.0, "states_at_fermi_level_per_eV_per_atom": 0.4, "unenhanced_sommerfeld_coefficient_mJ_per_K2_per_mol_of_atoms": 0.94, "density_g_per_cm3": 9.4, "volume_Å3_per_atom": 16.74, "magnetic_order": "none", "formation_energy_with_spin_orbit_eV_per_atom": -0.76, "band_gap_with_spin_orbit_eV": 0.0, "states_at_fermi_level_with_spin_orbit_per_eV_per_atom": 0.41, "dimensions_of_bonding": 3, "is_polar": false, "nearest_neighbours_Å": {"Si–Si": 2.39, "Al–Si": 2.49, "Hf–Si": 2.66}, "neighbours": {"Hf1": "7 Si at 2.66 to 2.89 Å, 1 Al at 3.20 Å and 6 Hf at 3.32 to 3.41 Å", "Hf2": "6 Si at 2.74 to 2.82 Å, 3 Al (2 at 2.96 and 1 at 3.23 Å) and 5 Hf (1 at 3.32, 2 at 3.39 and 2 at 3.41 Å)", "Al": "4 Si at 2.49 Å and 8 Hf (4 at 2.96, 2 at 3.20 and 2 at 3.23 Å)", "Si1": "2 Si at 2.39 and 2.40 Å (102° apart) and 7 Hf at 2.66 to 2.89 Å", "Si2": "1 Si at 2.39 Å, 2 Al at 2.49 Å and 6 Hf at 2.75 to 2.82 Å"}, "shortest_distances_of_other_pairs_Å": {"Al–Al": 3.77}, "lowest_mixture_of_other_formulas": [{"formula": "HfSi", "space_group": "Pnma", "share_of_atoms": 0.815, "formation_energy_eV_per_atom": -0.857, "structure_is_from": "the Materials Project"}, {"formula": "HfAl3", "space_group": "I4/mmm", "share_of_atoms": 0.148, "formation_energy_eV_per_atom": -0.439, "structure_is_from": "the Materials Project"}, {"formula": "Si", "share_of_atoms": 0.037}], "energy_above_that_mixture_meV_per_atom": 5}, "structure": {"cell": {"a": 9.677, "b": 3.775, "c": 8.878, "beta": 111.68}, "sites": [["Hf", "4i", 0.1067, 0, 0.387], ["Hf", "4i", 0.2524, 0, 0.8422], ["Al", "2a", 0, 0, 0], ["Si", "4i", 0.3819, 0, 0.3891], ["Si", "4i", 0.4566, 0, 0.1606]], "relaxed_in": "r²SCAN", "before_relaxation": {"source": "a guess, made by putting other elements into another crystal's structure, and relaxing or resizing it with learned potentials", "space_group": "C2/m", "cell": {"a": 9.691, "b": 3.779, "c": 8.786, "beta": 111}, "sites": [["Hf", "4i", 0.1073, 0, 0.3841], ["Hf", "4i", 0.251, 0, 0.8422], ["Al", "2a", 0, 0, 0], ["Si", "4i", 0.3837, 0, 0.3901], ["Si", "4i", 0.458, 0, 0.1601]]}}, "notes_on_the_results": {"notes": ["The relaxed crystal is itself among the listed phases, one built by analogy with a form of Hf₄CuSi₄.", "No lower state came from starting with parallel spins."]}, "run_times": {"relaxation_and_ground_state": ["The learned potential PET-MAD, first guess at the structure, which DFT may not use (9 atoms): 11 s on 4 vCPUs (AMD EPYC).", "r²SCAN single point, 2 runs (9 atoms): 13 s (72 k-points, spin-polarised) and 13 s (240 k-points, light settings) on 4 vCPUs (AMD EPYC).", "r²SCAN single point, 3 runs (9 atoms): from 9 s (240 k-points, spin-polarised, light settings) to 12 s (675 k-points) on 16 vCPUs, summing to 30 s.", "r²SCAN relaxation (9 atoms, 240 k-points, 6 steps): 13 s on 16 vCPUs (AMD EPYC).", "r²SCAN single point with band energies (9 atoms, 288 k-points, bands at 432 k-points): 15 s on 16 vCPUs (AMD EPYC).", "r²SCAN single point with density of states (9 atoms, 144 k-points, 1,152-point k-mesh for the density of states): 10 s on 16 vCPUs (AMD EPYC).", "r²SCAN+SOC single point with density of states (9 atoms, 144 k-points, 1,152-point k-mesh for the density of states): 35 s on 16 vCPUs (AMD EPYC).", "Together these used 30 vCPU-minutes."]}}